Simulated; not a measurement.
{"formula": "Co3Fe4(PO4)6", "space_group": "P-1", "property": "infrared spectrum", "method": {"name": "r²SCAN+U (U = 2.3 eV on Co and 2.5 eV on Fe), from the harmonic vibrations at Γ and the Born charges, with those charges from Berry phases, and with the electronic permittivity in HSE06", "program": "dft", "known_error": "In our tests of r²SCAN on 200 measured infrared and Raman lines of 41 crystals, half of the frequencies were within 1.6% and nine in ten within 7%, soft ones worst, but no intensity was compared with a measurement; none of those tests was on a magnet."}, "notes": ["In our tests HSE06's electronic permittivity was 5% below the measured one in MnO, and 7 to 25% below PBEsol+U's in four oxides.", "By symmetry, the optical modes are 54Ag, seen in Raman spectra alone; and 54Au, seen in infrared spectra alone.", "Only a few kinds of bond are examined in naming a mode's motion, so it may also stretch others.", "The lines are at their harmonic, transverse frequencies. Stability away from Γ wasn't calculated. Intensities are areas, averaged over directions and for a mole of the formula as it's written. A relative one has the largest as 100, and is null where symmetry forbids the line. Only the main shares of the kinetic energy are given.", "The remaining notes are on the crystal's structure and ground state.", "In our tests on oxides, the gap in r²SCAN with a U missed measured ones by 0.5 eV on average, and was about as often too wide as too narrow.", "r²SCAN+U can choose the wrong magnetic order, or give one to a crystal that really has none."], "caution": "Some of these results are doubtful; see the notes after them.", "values": {"infrared_active_lines": 54, "strongest_line_cm-1": 1155, "its_intensity_km_per_mol": 4188, "total_intensity_km_per_mol": 34885, "highest_polar_longitudinal_frequency_cm-1": 1246, "lines": [{"frequency_cm-1": 105, "symmetry": "Ag", "relative_intensity": null, "raman_active": true, "kinetic_energy": "O 35%, Co 32%, Fe 23%"}, {"frequency_cm-1": 111, "symmetry": "Ag", "relative_intensity": null, "raman_active": true, "kinetic_energy": "O 49%, Co 25%"}, {"frequency_cm-1": 113, "symmetry": "Ag", "relative_intensity": null, "raman_active": true, "kinetic_energy": "O 44%, Co 26%, Fe 20%"}, {"frequency_cm-1": 116, "symmetry": "Au", "relative_intensity": 0, "raman_active": false, "kinetic_energy": "Co 41%, O 31%, Fe 23%"}, {"frequency_cm-1": 127, "symmetry": "Au", "relative_intensity": 1, "raman_active": false, "kinetic_energy": "O 52%, Co 29%"}, {"frequency_cm-1": 128, "symmetry": "Ag", "relative_intensity": null, "raman_active": true, "kinetic_energy": "O 43%, Fe 29%, P 16%"}, {"frequency_cm-1": 135, "symmetry": "Au", "relative_intensity": 0, "raman_active": false, "kinetic_energy": "Co 46%, O 44%"}, {"frequency_cm-1": 137, "symmetry": "Ag", "relative_intensity": null, "raman_active": true, "kinetic_energy": "O 52%, Fe 29%"}, {"frequency_cm-1": 139, "symmetry": "Au", "relative_intensity": 1, "raman_active": false, "kinetic_energy": "Co 36%, Fe 32%, O 22%"}, {"frequency_cm-1": 149, "symmetry": "Au", "relative_intensity": 3, "raman_active": false, "kinetic_energy": "O 42%, Co 39%"}, {"frequency_cm-1": 150, "symmetry": "Ag", "relative_intensity": null, "raman_active": true, "kinetic_energy": "O 60%, Fe 28%"}, {"frequency_cm-1": 156, "symmetry": "Au", "relative_intensity": 0, "raman_active": false, "kinetic_energy": "O 45%, Co 27%, Fe 20%"}, {"frequency_cm-1": 159, "symmetry": "Ag", "relative_intensity": null, "raman_active": true, "kinetic_energy": "O 63%, Co 17%, P 16%"}, {"frequency_cm-1": 173, "symmetry": "Au", "relative_intensity": 2, "raman_active": false, "kinetic_energy": "O 62%, Co 20%"}, {"frequency_cm-1": 175, "symmetry": "Ag", "relative_intensity": null, "raman_active": true, "kinetic_energy": "O 36%, Co 32%, Fe 17%"}, {"frequency_cm-1": 177, "symmetry": "Au", "relative_intensity": 2, "raman_active": false, "kinetic_energy": "O 40%, Fe 27%, Co 22%"}, {"frequency_cm-1": 179, "symmetry": "Ag", "relative_intensity": null, "raman_active": true, "kinetic_energy": "Fe 44%, O 41%"}, {"frequency_cm-1": 179, "symmetry": "Au", "relative_intensity": 2, "raman_active": false, "kinetic_energy": "Co 34%, Fe 33%, O 24%"}, {"frequency_cm-1": 185, "symmetry": "Ag", "relative_intensity": null, "raman_active": true, "kinetic_energy": "O 68%, Fe 16%"}, {"frequency_cm-1": 191, "symmetry": "Au", "relative_intensity": 0, "raman_active": false, "kinetic_energy": "O 45%, Co 42%"}, {"frequency_cm-1": 194, "symmetry": "Ag", "relative_intensity": null, "raman_active": true, "kinetic_energy": "Fe 43%, O 35%, P 16%"}, {"frequency_cm-1": 209, "symmetry": "Au", "relative_intensity": 3, "raman_active": false, "kinetic_energy": "O 46%, Co 29%"}, {"frequency_cm-1": 209, "symmetry": "Ag", "relative_intensity": null, "raman_active": true, "kinetic_energy": "O 76%"}, {"frequency_cm-1": 217, "symmetry": "Ag", "relative_intensity": null, "raman_active": true, "kinetic_energy": "O 52%, Fe 21%"}, {"frequency_cm-1": 218, "symmetry": "Au", "relative_intensity": 3, "raman_active": false, "kinetic_energy": "O 56%, Fe 29%"}, {"frequency_cm-1": 226, "symmetry": "Au", "relative_intensity": 10, "raman_active": false, "kinetic_energy": "O 65%, Co 19%"}, {"frequency_cm-1": 230, "symmetry": "Ag", "relative_intensity": null, "raman_active": true, "kinetic_energy": "O 60%, Fe 27%"}, {"frequency_cm-1": 233, "symmetry": "Ag", "relative_intensity": null, "raman_active": true, "kinetic_energy": "O 63%, Fe 28%"}, {"frequency_cm-1": 236, "symmetry": "Au", "relative_intensity": 7, "raman_active": false, "kinetic_energy": "O 66%, Fe 16%"}, {"frequency_cm-1": 242, "symmetry": "Au", "relative_intensity": 7, "raman_active": false, "kinetic_energy": "O 52%, Fe 21%, Co 18%"}, {"frequency_cm-1": 242, "symmetry": "Ag", "relative_intensity": null, "raman_active": true, "kinetic_energy": "O 40%, Fe 32%, P 17%"}, {"frequency_cm-1": 251, "symmetry": "Ag", "relative_intensity": null, "raman_active": true, "kinetic_energy": "O 63%, Fe 25%"}, {"frequency_cm-1": 254, "symmetry": "Au", "relative_intensity": 11, "raman_active": false, "kinetic_energy": "O 53%, Fe 36%"}, {"frequency_cm-1": 257, "symmetry": "Ag", "relative_intensity": null, "raman_active": true, "kinetic_energy": "O 72%, Fe 19%"}, {"frequency_cm-1": 261, "symmetry": "Au", "relative_intensity": 0, "raman_active": false, "kinetic_energy": "O 75%, Co 15%"}, {"frequency_cm-1": 262, "symmetry": "Au", "relative_intensity": 19, "raman_active": false, "kinetic_energy": "O 64%, Fe 20%"}, {"frequency_cm-1": 273, "symmetry": "Ag", "relative_intensity": null, "raman_active": true, "kinetic_energy": "O 75%"}, {"frequency_cm-1": 279, "symmetry": "Au", "relative_intensity": 3, "raman_active": false, "kinetic_energy": "O 55%, Fe 28%"}, {"frequency_cm-1": 286, "symmetry": "Ag", "relative_intensity": null, "raman_active": true, "kinetic_energy": "O 50%, Fe 25%, P 15%"}, {"frequency_cm-1": 290, "symmetry": "Au", "relative_intensity": 15, "raman_active": false, "kinetic_energy": "O 62%, Fe 18%, Co 16%"}, {"frequency_cm-1": 301, "symmetry": "Au", "relative_intensity": 12, "raman_active": false, "kinetic_energy": "O 75%"}, {"frequency_cm-1": 303, "symmetry": "Ag", "relative_intensity": null, "raman_active": true, "kinetic_energy": "O 77%"}, {"frequency_cm-1": 314, "symmetry": "Au", "relative_intensity": 29, "raman_active": false, "kinetic_energy": "O 56%, Fe 29%"}, {"frequency_cm-1": 322, "symmetry": "Ag", "relative_intensity": null, "raman_active": true, "kinetic_energy": "O 59%, Fe 17%"}, {"frequency_cm-1": 326, "symmetry": "Au", "relative_intensity": 6, "raman_active": false, "kinetic_energy": "O 59%, Fe 16%"}, {"frequency_cm-1": 331, "symmetry": "Ag", "relative_intensity": null, "raman_active": true, "kinetic_energy": "O 66%"}, {"frequency_cm-1": 338, "symmetry": "Au", "relative_intensity": 15, "raman_active": false, "kinetic_energy": "O 56%, Fe 24%"}, {"frequency_cm-1": 357, "symmetry": "Ag", "relative_intensity": null, "raman_active": true, "kinetic_energy": "O 65%, Fe 24%"}, {"frequency_cm-1": 358, "symmetry": "Au", "relative_intensity": 10, "raman_active": false, "kinetic_energy": "O 65%, P 15%"}, {"frequency_cm-1": 363, "symmetry": "Ag", "relative_intensity": null, "raman_active": true, "kinetic_energy": "O 68%, Fe 20%", "motion": "stretches Fe–O"}, {"frequency_cm-1": 378, "symmetry": "Ag", "relative_intensity": null, "raman_active": true, "kinetic_energy": "O 78%", "motion": "stretches Fe–O"}, {"frequency_cm-1": 380, "symmetry": "Au", "relative_intensity": 20, "raman_active": false, "kinetic_energy": "O 73%, Fe 19%", "motion": "stretches Fe–O"}, {"frequency_cm-1": 386, "symmetry": "Ag", "relative_intensity": null, "raman_active": true, "kinetic_energy": "O 87%", "motion": "bends PO₄ groups"}, {"frequency_cm-1": 391, "symmetry": "Ag", "relative_intensity": null, "raman_active": true, "kinetic_energy": "O 70%, Fe 18%"}, {"frequency_cm-1": 393, "symmetry": "Au", "relative_intensity": 9, "raman_active": false, "kinetic_energy": "O 78%"}, {"frequency_cm-1": 395, "symmetry": "Au", "relative_intensity": 11, "raman_active": false, "kinetic_energy": "O 86%"}, {"frequency_cm-1": 414, "symmetry": "Au", "relative_intensity": 0, "raman_active": false, "kinetic_energy": "O 90%", "motion": "bends PO₄ groups"}, {"frequency_cm-1": 415, "symmetry": "Ag", "relative_intensity": null, "raman_active": true, "kinetic_energy": "O 91%", "motion": "bends PO₄ groups"}, {"frequency_cm-1": 439, "symmetry": "Ag", "relative_intensity": null, "raman_active": true, "kinetic_energy": "O 94%", "motion": "bends PO₄ groups"}, {"frequency_cm-1": 442, "symmetry": "Au", "relative_intensity": 3, "raman_active": false, "kinetic_energy": "O 88%", "motion": "bends PO₄ groups"}, {"frequency_cm-1": 460, "symmetry": "Ag", "relative_intensity": null, "raman_active": true, "kinetic_energy": "O 91%", "motion": "bends PO₄ groups"}, {"frequency_cm-1": 465, "symmetry": "Au", "relative_intensity": 3, "raman_active": false, "kinetic_energy": "O 90%", "motion": "bends PO₄ groups"}, {"frequency_cm-1": 472, "symmetry": "Ag", "relative_intensity": null, "raman_active": true, "kinetic_energy": "O 95%", "motion": "bends PO₄ groups"}, {"frequency_cm-1": 473, "symmetry": "Au", "relative_intensity": 1, "raman_active": false, "kinetic_energy": "O 89%", "motion": "bends PO₄ groups"}, {"frequency_cm-1": 507, "symmetry": "Ag", "relative_intensity": null, "raman_active": true, "kinetic_energy": "O 93%", "motion": "bends PO₄ groups"}, {"frequency_cm-1": 520, "symmetry": "Au", "relative_intensity": 1, "raman_active": false, "kinetic_energy": "O 86%", "motion": "bends PO₄ groups"}, {"frequency_cm-1": 541, "symmetry": "Au", "relative_intensity": 10, "raman_active": false, "kinetic_energy": "O 68%, P 28%", "motion": "bends PO₄ groups"}, {"frequency_cm-1": 543, "symmetry": "Ag", "relative_intensity": null, "raman_active": true, "kinetic_energy": "O 62%, P 34%", "motion": "bends PO₄ groups"}, {"frequency_cm-1": 554, "symmetry": "Au", "relative_intensity": 5, "raman_active": false, "kinetic_energy": "O 68%, P 28%", "motion": "bends PO₄ groups"}, {"frequency_cm-1": 556, "symmetry": "Au", "relative_intensity": 3, "raman_active": false, "kinetic_energy": "O 67%, P 29%", "motion": "bends PO₄ groups"}, {"frequency_cm-1": 563, "symmetry": "Ag", "relative_intensity": null, "raman_active": true, "kinetic_energy": "O 73%, P 24%", "motion": "bends PO₄ groups"}, {"frequency_cm-1": 575, "symmetry": "Au", "relative_intensity": 10, "raman_active": false, "kinetic_energy": "O 74%, P 24%", "motion": "bends PO₄ groups"}, {"frequency_cm-1": 577, "symmetry": "Ag", "relative_intensity": null, "raman_active": true, "kinetic_energy": "O 69%, P 26%", "motion": "bends PO₄ groups"}, {"frequency_cm-1": 581, "symmetry": "Ag", "relative_intensity": null, "raman_active": true, "kinetic_energy": "O 70%, P 24%", "motion": "bends PO₄ groups"}, {"frequency_cm-1": 582, "symmetry": "Au", "relative_intensity": 16, "raman_active": false, "kinetic_energy": "O 77%, P 21%", "motion": "bends PO₄ groups"}, {"frequency_cm-1": 588, "symmetry": "Ag", "relative_intensity": null, "raman_active": true, "kinetic_energy": "O 74%, P 23%", "motion": "bends PO₄ groups"}, {"frequency_cm-1": 602, "symmetry": "Ag", "relative_intensity": null, "raman_active": true, "kinetic_energy": "O 75%, P 22%", "motion": "bends PO₄ groups"}, {"frequency_cm-1": 602, "symmetry": "Au", "relative_intensity": 3, "raman_active": false, "kinetic_energy": "O 72%, P 25%", "motion": "bends PO₄ groups"}, {"frequency_cm-1": 611, "symmetry": "Au", "relative_intensity": 16, "raman_active": false, "kinetic_energy": "O 76%, P 21%", "motion": "bends PO₄ groups"}, {"frequency_cm-1": 612, "symmetry": "Ag", "relative_intensity": null, "raman_active": true, "kinetic_energy": "O 75%, P 22%", "motion": "bends PO₄ groups"}, {"frequency_cm-1": 626, "symmetry": "Ag", "relative_intensity": null, "raman_active": true, "kinetic_energy": "O 78%, P 19%", "motion": "bends PO₄ groups"}, {"frequency_cm-1": 632, "symmetry": "Au", "relative_intensity": 2, "raman_active": false, "kinetic_energy": "O 81%, P 16%", "motion": "bends PO₄ groups"}, {"frequency_cm-1": 637, "symmetry": "Ag", "relative_intensity": null, "raman_active": true, "kinetic_energy": "O 68%, P 27%", "motion": "bends PO₄ groups"}, {"frequency_cm-1": 641, "symmetry": "Au", "relative_intensity": 2, "raman_active": false, "kinetic_energy": "O 66%, P 28%", "motion": "bends PO₄ groups"}, {"frequency_cm-1": 906, "symmetry": "Au", "relative_intensity": 83, "raman_active": false, "kinetic_energy": "O 60%, P 40%", "motion": "stretches P–O antisymmetrically"}, {"frequency_cm-1": 924, "symmetry": "Au", "relative_intensity": 98, "raman_active": false, "kinetic_energy": "O 63%, P 37%", "motion": "stretches P–O antisymmetrically"}, {"frequency_cm-1": 928, "symmetry": "Ag", "relative_intensity": null, "raman_active": true, "kinetic_energy": "O 67%, P 32%", "motion": "stretches P–O antisymmetrically"}, {"frequency_cm-1": 937, "symmetry": "Au", "relative_intensity": 36, "raman_active": false, "kinetic_energy": "O 74%, P 26%", "motion": "stretches P–O"}, {"frequency_cm-1": 939, "symmetry": "Ag", "relative_intensity": null, "raman_active": true, "kinetic_energy": "O 67%, P 32%", "motion": "stretches P–O antisymmetrically"}, {"frequency_cm-1": 941, "symmetry": "Au", "relative_intensity": 52, "raman_active": false, "kinetic_energy": "O 79%, P 21%", "motion": "stretches P–O"}, {"frequency_cm-1": 945, "symmetry": "Ag", "relative_intensity": null, "raman_active": true, "kinetic_energy": "O 79%, P 20%", "motion": "stretches P–O"}, {"frequency_cm-1": 957, "symmetry": "Au", "relative_intensity": 19, "raman_active": false, "kinetic_energy": "O 84%", "motion": "stretches P–O"}, {"frequency_cm-1": 959, "symmetry": "Ag", "relative_intensity": null, "raman_active": true, "kinetic_energy": "O 64%, P 35%", "motion": "stretches P–O antisymmetrically"}, {"frequency_cm-1": 969, "symmetry": "Ag", "relative_intensity": null, "raman_active": true, "kinetic_energy": "O 84%, P 15%", "motion": "stretches P–O"}, {"frequency_cm-1": 983, "symmetry": "Au", "relative_intensity": 30, "raman_active": false, "kinetic_energy": "O 78%, P 22%", "motion": "stretches P–O"}, {"frequency_cm-1": 986, "symmetry": "Ag", "relative_intensity": null, "raman_active": true, "kinetic_energy": "O 77%, P 23%", "motion": "stretches P–O"}, {"frequency_cm-1": 995, "symmetry": "Au", "relative_intensity": 10, "raman_active": false, "kinetic_energy": "O 66%, P 34%", "motion": "stretches P–O antisymmetrically"}, {"frequency_cm-1": 996, "symmetry": "Ag", "relative_intensity": null, "raman_active": true, "kinetic_energy": "O 67%, P 32%", "motion": "stretches P–O antisymmetrically"}, {"frequency_cm-1": 1001, "symmetry": "Ag", "relative_intensity": null, "raman_active": true, "kinetic_energy": "O 64%, P 36%", "motion": "stretches P–O antisymmetrically"}, {"frequency_cm-1": 1011, "symmetry": "Au", "relative_intensity": 32, "raman_active": false, "kinetic_energy": "O 65%, P 35%", "motion": "stretches P–O antisymmetrically"}, {"frequency_cm-1": 1076, "symmetry": "Au", "relative_intensity": 27, "raman_active": false, "kinetic_energy": "O 80%, P 20%", "motion": "stretches P–O"}, {"frequency_cm-1": 1078, "symmetry": "Ag", "relative_intensity": null, "raman_active": true, "kinetic_energy": "O 80%, P 20%", "motion": "stretches P–O"}, {"frequency_cm-1": 1088, "symmetry": "Ag", "relative_intensity": null, "raman_active": true, "kinetic_energy": "O 67%, P 33%", "motion": "stretches P–O antisymmetrically"}, {"frequency_cm-1": 1098, "symmetry": "Au", "relative_intensity": 61, "raman_active": false, "kinetic_energy": "O 64%, P 36%", "motion": "stretches P–O antisymmetrically"}, {"frequency_cm-1": 1155, "symmetry": "Au", "relative_intensity": 100, "raman_active": false, "kinetic_energy": "O 66%, P 34%", "motion": "stretches P–O antisymmetrically"}, {"frequency_cm-1": 1163, "symmetry": "Ag", "relative_intensity": null, "raman_active": true, "kinetic_energy": "O 65%, P 35%", "motion": "stretches P–O antisymmetrically"}, {"frequency_cm-1": 1188, "symmetry": "Au", "relative_intensity": 6, "raman_active": false, "kinetic_energy": "O 62%, P 38%", "motion": "stretches P–O antisymmetrically"}, {"frequency_cm-1": 1204, "symmetry": "Ag", "relative_intensity": null, "raman_active": true, "kinetic_energy": "O 62%, P 37%", "motion": "stretches P–O antisymmetrically"}]}, "structure": {"cell": {"a": 6.354, "b": 7.927, "c": 9.314, "alpha": 104.48, "beta": 108.65, "gamma": 101.6}, "sites": [["Co", "1a", 0, 0, 0], ["Co", "2i", 0.2931, 0.8099, 0.2895], ["Fe", "2i", 0.0469, 0.7243, 0.5281], ["Fe", "2i", 0.3827, 0.4515, 0.1144], ["P", "2i", 0.0899, 0.5919, 0.8317], ["P", "2i", 0.2264, 0.1483, 0.7709], ["P", "2i", 0.3927, 0.2253, 0.3681], ["O", "2i", 0.0157, 0.1892, 0.6614], ["O", "2i", 0.0616, 0.5479, 0.6526], ["O", "2i", 0.1095, 0.7847, 0.9152], ["O", "2i", 0.1246, 0.5391, 0.1629], ["O", "2i", 0.2108, 0.9498, 0.7078], ["O", "2i", 0.2267, 0.1979, 0.9438], ["O", "2i", 0.2483, 0.2737, 0.4648], ["O", "2i", 0.2657, 0.0355, 0.2349], ["O", "2i", 0.309, 0.538, 0.9148], ["O", "2i", 0.373, 0.7746, 0.51], ["O", "2i", 0.4475, 0.3657, 0.2888], ["O", "2i", 0.4555, 0.2671, 0.7751]], "relaxed_in": "r²SCAN+U (U = 2.3 eV on Co and 2.5 eV on Fe)", "starting_structure": "a measured one from the Crystallography Open Database"}, "ground_state": {"method": "r²SCAN+U", "program": "dft", "energy_above_hull_meV_per_atom": 0, "magnetic_order": "antiferromagnetic"}, "notes_on_the_results": {"notes": ["Those differ slightly, which adds to the error of any difference between the runs, and can by itself fail a check.", "The second strongest line, at 924 cm⁻¹, is 98% as strong as the strongest, so a small error could make them change places.", "The Born charges, as means over directions and each element's atoms, are 2.39 for Co, 3.81 for Fe, 4.15 for P and −1.97 for O. A line's dipole needn't follow from the mean Born charges, since their principal values run from 1.99 to 2.85 for Co, from 3.20 to 4.81 for P and from −3.97 to −1.01 for O."]}, "run_times": {"this_property": ["r²SCAN+U finite-difference Γ-point phonons with their ground state (74 atoms, 18 k-points, spin-polarised): 2.0 h on 16 vCPUs (AMD EPYC).", "r²SCAN+U single point with Berry-phase polarisation, 104 runs (74 atoms, 48 k-points, spin-polarised): 10 to 32 min each on 32 vCPUs (AMD EPYC), summing to 33 h.", "r²SCAN+U single point with Berry-phase polarisation, 8 runs (74 atoms, 48 k-points, spin-polarised): 3.6 to 4.6 min each on 16 vCPUs (AMD EPYC), summing to 31 min.", "HSE06 single point (74 atoms, 8 k-points, spin-polarised): 2.6 h on 16 vCPUs (AMD EPYC).", "HSE06 DFPT permittivity and Born charges with their ground state (74 atoms, 8 k-points, further k-points of its own for the field's response, spin-polarised): 32 min on 32 vCPUs (AMD EPYC).", "Together these used 1146 vCPU-hours."]}}